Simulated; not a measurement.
{"title": "CHF₃ breaking its C–F bond, on bare GaAs(110)", "sort": "an etchant's dissociation", "process": "chemical etching, by neutral molecules or atoms in a vacuum, with no ions, light or solvent", "equation": "the surface + CHF₃(g) → CHF₂ (on 1 As) + F (on 1 Ga)", "notation": "A star marks an atom that is bound to the rest of the solid, a dot a dangling bond, and (g) one molecule or atom in the gas.", "surface": "bare GaAs(110).", "molecules": ["CHF₃, trifluoromethane"], "series": [{"series": "A molecule breaks one of its bonds on a bare surface (the surface: bare GaAs(110))", "what_changes": "the etchant", "here": "CHF₃"}, {"series": "A molecule breaks one of its bonds on a bare surface (the etchant: CHF₃)", "what_changes": "the surface and its site", "here": "bare GaAs(110)"}], "method": {"slab": "The slab was cut from the bulk crystal, with 5 atomic layers and a bare, relaxed back. The lowest 2 are held. For this record DFT relaxed all but the 24 held atoms of the slab's 60 (Ga₃₀As₃₀), in a periodic cell of 11.98 by 11.30 Å at 90° (1.35 nm²) that is 25 Å high. The cell's sides and the held atoms' places were set beforehand, with our DFT code, another plane-wave PAW code.", "dft": "Plane-wave PAW DFT in VASP 6.6.1, with a cutoff of 500 eV, a 2×2 mesh of k-points shifted from Γ by 0.5 and 0.5 of a step, Gaussian smearing of 0.01 eV and a dipole correction. Each gas is one molecule in a box, at the same cutoff. The PAW datasets are VASP's As_GW, As_d, C_GW_new, F_GW_new, Ga_d and H_GW, whose projectors are applied in real space on slabs. Of an element's two, the one with the d shell as valence is for its atoms in the bonds that the search named, those that leave, those bound to N, O or F before the step, and a gas's. Structures were converged on r²SCAN+rVV10's own forces, to 0.045 eV/Å unless a doubt says otherwise, by our optimiser, in which a learned potential only chooses the next point. Each energy is then a single point from a fresh start, with its total moment held at a whole number. Where a closed shell on a slab had orbitals that polarise easily, or a narrow gap, a start with opposed moments was tried too, and a triplet if that won, if the gap was narrow or, in r²SCAN+rVV10, if one atom had filled and empty levels close together. A molecule with a small gap was tried at other total moments. Other methods began from r²SCAN+rVV10's moments, and on a slab kept an open shell's total. The lowest state is given, and that search can miss a lower one. The values in HSE06-D3(BJ), rev-vdW-DF2 and RPBE are such single points on r²SCAN+rVV10's structures, and not those methods' own minima or saddles. RPBE has no dispersion term, so can put a state that dispersion binds, as it does a large adsorbed molecule, far too high. Short launches in RPBE start each run, seed its spins, and print the charges of r²SCAN+rVV10's orbitals, which they then hold still. Their energies and forces, of which VASP can warn, aren't used. HSE06's exact exchange is on VASP's coarser grid (PRECFOCK = Fast), which by an estimate puts about 1% of such cases off by 0.02 to 0.05 eV, or over 10% of a small value.", "search": "Paths were searched with the potential PET-MAD (PET-MAD-S 1.6, learned from r²SCAN without spin), with D3(BJ) added. From 4 choices of reacting atoms it relaxed 107 poses with the bonds half made, tried to climb from 16 of them to saddles, and drove the bonds from 10 other starts, and found 26 paths, repeats included. The choices were of these sorts: with only F drawn to Ga; with F drawn to Ga and C to As; with F drawn to Ga and C to Ga. 5 of the lowest paths were then tried in DFT. The record gives one that runs downhill from the gas if there is one, and otherwise the lowest, preferring those without side reactions. Each saddle has a negative curvature in DFT, and was followed down on both sides. A lower path, or another reaction altogether, may exist. Any barrier between the gas and the path's start wasn't searched for in DFT. Beside those counts, a second search from 40 new starts, with another learned potential, offered DFT two further paths. The path that is given came from it. The lowest product was sought from poses of the whole gas, and then by 198 relaxations in another learned potential, with the fragments set down at random sites or as in like cases' products. DFT relaxed 4 of the forms that those searches gave. The times that are listed leave out those searches' runs on the potentials.", "zero_point_terms": "They are harmonic, from the vibrations of 12 atoms at and around the reacting bonds, with all the others held. DFT's are from central differences of 0.03 Å, which soften the turning of an X–H, so that a free H₂'s or HF's reads up to about 200i cm⁻¹. "}, "known_errors": ["This sort of step hasn't been checked against measurements. Where 17 saddles from the same search were set against experiments, mostly for small molecules on silicon and metals, r²SCAN+rVV10's energy from the gas was off by 0.38 eV on average (70% of their mean size), and too low in 16. These checks, and any counts of repeated searches, are from calculations in our DFT code, another code. The quickest 26 of 28 steps that were searched afresh in both codes had the same sort of outcome, though in one a search found only a part of the path. Their r²SCAN+rVV10 barriers and other energies differed by a mean 0.018 eV (under 2%), and by at most 0.05 eV but for two reaction energies (0.13 and 0.28 eV), whose searches probably found different products. The other 2 weren't compared.", "In a random 44 steps with a whole barrier, a harder search from another seed moved that by a mean 0.04 eV (3%), and lowered no highest saddle by over 0.05 eV, but in two it found only a barrier 0.3 or 0.5 eV (5 or 48%) higher. Of eight with a partial or stray path, it lowered one by 1.05 eV (75% of those barriers' mean). Of 11 with no barrier, it gave a saddle in one. ", "Energies are electronic ones, extrapolated to no smearing, with no zero-point, thermal or entropy terms and no spin–orbit coupling. They hold for this slab and coverage, and the slab's size wasn't varied for this case.", "The usual search tries only some starts, at nearby pairs of sites, so for a dissociation it can miss a much easier route, such as an attack from another side or by a farther atom."], "reacting_bonds": {"mechanism_searched": "One C–F bond parts. The halves were drawn towards open atoms of the surface, but are free to end anywhere, or to part further.", "site_and_mechanism": "with F drawn to Ga and C to Ga", "bonds_to_break": ["F63–C61"], "pairs_that_the_search_drew_together": ["Ga49–F63", "Ga51–C61"]}, "outcome": "One saddle was found on the path. The lowest product found with no other bond of the gas parted is another form of CHF₂ (on 1 As) + F (on 1 Ga).", "values": [{"quantity": "barrier", "definition": "The energy of the saddle less that of the path's start.", "eV": {"r²SCAN+rVV10": 1.2, "HSE06-D3(BJ)": 1.49, "rev-vdW-DF2": 1.23, "RPBE": 1.61}, "agreement": "The slab's 3 methods with dispersion span 0.29 eV, or 24% of r²SCAN+rVV10's value.", "zero_point_term_to_add_eV": {"r²SCAN+rVV10": -0.05}}, {"quantity": "saddle's energy from the gas", "definition": "The energy of the saddle less that of the reactants apart. It's negative where the saddle lies below the gas's level.", "eV": {"r²SCAN+rVV10": 0.91, "HSE06-D3(BJ)": 1.22, "rev-vdW-DF2": 1.01, "RPBE": 1.71}, "agreement": "The slab's 3 methods with dispersion agree on the sign, and span 0.31 eV, or 34% of r²SCAN+rVV10's value. RPBE, without dispersion, has the same sign as r²SCAN+rVV10.", "zero_point_term_to_add_eV": {"r²SCAN+rVV10": -0.04}}, {"quantity": "reverse barrier", "definition": "The energy of the saddle less that of the path's end.", "eV": {"r²SCAN+rVV10": 1.59, "HSE06-D3(BJ)": 1.78, "rev-vdW-DF2": 1.63, "RPBE": 1.77}, "agreement": "The slab's 3 methods with dispersion span 0.19 eV, or 12% of r²SCAN+rVV10's value.", "zero_point_term_to_add_eV": {"r²SCAN+rVV10": -0.01}}, {"quantity": "largest rise", "definition": "Each method's own largest rise from one state to a later one, between the reactants and the products, among the states that it calculated. In r²SCAN+rVV10 it's from the path's start to the saddle.", "eV": {"r²SCAN+rVV10": 1.2, "HSE06-D3(BJ)": 1.49, "rev-vdW-DF2": 1.23, "RPBE": 1.71}, "agreement": "The slab's 3 methods with dispersion span 0.29 eV, or 24% of r²SCAN+rVV10's value.", "zero_point_term_to_add_eV": {"r²SCAN+rVV10": -0.05}}, {"quantity": "adsorption energy", "definition": "The energy of the path's start less that of the reactants apart. It's negative where the gas binds, before it reacts. Only places near the reacting sites were searched.", "eV": {"r²SCAN+rVV10": -0.29, "HSE06-D3(BJ)": -0.27, "rev-vdW-DF2": -0.22, "RPBE": 0.1}, "agreement": "The slab's 3 methods with dispersion agree on the sign, and span 0.07 eV, or 24% of r²SCAN+rVV10's value. RPBE, without dispersion, has the opposite sign to r²SCAN+rVV10.", "zero_point_term_to_add_eV": {"r²SCAN+rVV10": 0.01}}, {"quantity": "reaction energy", "definition": "The energy of the path's end less that of the reactants apart. It's negative where the step releases energy. The product is the minimum in which this path ends, and may not be the lowest.", "eV": {"r²SCAN+rVV10": -0.68, "HSE06-D3(BJ)": -0.56, "rev-vdW-DF2": -0.62, "RPBE": -0.06}, "agreement": "The slab's 3 methods with dispersion agree on the sign, and span 0.12 eV, or 18% of r²SCAN+rVV10's value. RPBE, without dispersion, has the same sign as r²SCAN+rVV10.", "zero_point_term_to_add_eV": {"r²SCAN+rVV10": -0.03}}, {"quantity": "reaction energy to the lowest product found", "definition": "The energy of the same bond's splitting, to the lowest product of a separate search over sites and conformers, which a learned potential proposed and DFT relaxed. No path to that product was calculated. This case's series take this value. In it C61 is bonded to H62, F64, F65 and As55; F63 is bonded to Ga49.", "eV": {"r²SCAN+rVV10": -0.86, "HSE06-D3(BJ)": -0.75, "rev-vdW-DF2": -0.76, "RPBE": -0.2}, "agreement": "The slab's 3 methods with dispersion agree on the sign, and span 0.11 eV, or 13% of r²SCAN+rVV10's value. RPBE, without dispersion, has the same sign as r²SCAN+rVV10."}], "rate_constants": {"about": "log₁₀ of rates in s⁻¹ over one saddle at one site, by harmonic transition-state theory. Each takes its method's energies, and r²SCAN+rVV10's quantum vibrations of the atoms that the zero-point terms cover, with those under 50 cm⁻¹ raised to that. The spread is that of the methods with dispersion. It isn't the whole error, since tunnelling, other paths, anharmonic motion and the other atoms' entropy are left out. None is given where a barrier is too low for the theory, or from a molecule that the method binds by under 3kT. They haven't been checked against measurements, and aren't rates of growth or etching.", "tables": [{"of": "From the gas over the saddle. It's for a free site and an ideal gas at 1 Torr, and holds while adsorbed molecules mostly desorb again. None is given where they would mostly fill the site.", "rates": [{"celsius": 25, "log10_per_second": {"r²SCAN+rVV10": -13.9, "HSE06-D3(BJ)": -19.2, "rev-vdW-DF2": -15.7, "RPBE": -27.5}, "spread_in_decades": 5.3}, {"celsius": 250, "log10_per_second": {"r²SCAN+rVV10": -7.2, "HSE06-D3(BJ)": -10.2, "rev-vdW-DF2": -8.2, "RPBE": -14.9}, "spread_in_decades": 3.0}, {"celsius": 600, "log10_per_second": {"r²SCAN+rVV10": -3.3, "HSE06-D3(BJ)": -5.1, "rev-vdW-DF2": -4.0, "RPBE": -8.0}, "spread_in_decades": 1.8}]}, {"of": "From the path's start over the saddle. The molecule can desorb instead, so this doesn't rank gases by how readily they react.", "rates": [{"celsius": 25, "log10_per_second": {"r²SCAN+rVV10": -8.2, "HSE06-D3(BJ)": -13.0, "rev-vdW-DF2": -8.7, "RPBE": null}, "spread_in_decades": 4.8}, {"celsius": 250, "log10_per_second": {"r²SCAN+rVV10": 0.2, "HSE06-D3(BJ)": -2.5, "rev-vdW-DF2": -0.1, "RPBE": null}, "spread_in_decades": 2.7}, {"celsius": 600, "log10_per_second": {"r²SCAN+rVV10": 4.8, "HSE06-D3(BJ)": 3.1, "rev-vdW-DF2": null, "RPBE": null}}]}, {"of": "Backwards from the path's end over the saddle. ", "rates": [{"celsius": 25, "log10_per_second": {"r²SCAN+rVV10": -14.7, "HSE06-D3(BJ)": -18.0, "rev-vdW-DF2": -15.5, "RPBE": -17.8}, "spread_in_decades": 3.3}, {"celsius": 250, "log10_per_second": {"r²SCAN+rVV10": -3.2, "HSE06-D3(BJ)": -5.0, "rev-vdW-DF2": -3.6, "RPBE": -4.9}, "spread_in_decades": 1.8}, {"celsius": 600, "log10_per_second": {"r²SCAN+rVV10": 3.0, "HSE06-D3(BJ)": 1.8, "rev-vdW-DF2": 2.7, "RPBE": 1.9}, "spread_in_decades": 1.2}]}]}, "states": {"about": "All of these are r²SCAN+rVV10's, unless a key names another method. An atom's number is its place in the cell, and a bonded neighbour is any atom within about 1.3 times the sum of the covalent radii, which at a saddle can be a mere contact. Energies count from the surface before the step, with any arriving gas far away. An imaginary wavenumber is from DFT's curvature along a direction that the optimiser's model gave, so its size is roughly a lower limit. Stiff vibrations are the harmonic ones above 1300 cm⁻¹, of the atoms around the reacting bonds alone. A slab's gap and edges are those of the whole thin slab at its k-points, surface states and underside included, so they aren't the material's own. Those points omit Γ, so they can overstate even the slab's gap, and serve only to compare states. Where a molecule has no bound empty level, its LUMO is a state of its box. The dipole is the whole cell's, and is positive where its positive end is on top. Bader's charges are from VASP's smooth valence density, in basins that critic2 found, and in tests lay up to 0.23 e from those of our DFT code (about 6% of Si's, and 10% of H's). ", "in_order": [{"state": "the surface before the step", "is": "a minimum", "bonded_neighbours_Å": {"Ga49": "As43 2.42, As59 2.42, As55 2.42", "Ga51": "As45 2.42, As55 2.42, As57 2.42"}, "bader_charges_e": {"Ga49": 0.65, "Ga51": 0.65}, "gap_eV": {"r²SCAN+rVV10": 1.69, "HSE06-D3(BJ)": 2.03}, "band_edges_from_the_vacuum_eV": {"r²SCAN+rVV10": {"highest_filled": -5.54, "lowest_empty": -3.86}, "HSE06-D3(BJ)": {"highest_filled": -5.7, "lowest_empty": -3.67}}, "dipole_e_Å": 0.0}, {"state": "the arriving gas", "is": "a molecule of CHF₃", "lengths_Å": {"F63–C61": 1.34}, "stiff_vibrations_per_cm": [1368, 1372, 3106], "bonded_neighbours_Å": {"C61": "H62 1.09, F63 1.34, F65 1.34, F64 1.34", "F63": "C61 1.34"}, "bader_charges_e": {"C61": 1.88, "F63": -0.67}, "homo_lumo_gap_eV": {"r²SCAN+rVV10": 9.81, "HSE06-D3(BJ)": 10.62}}, {"state": "the path's start", "is": "a minimum", "energy_eV": -0.29, "lengths_Å": {"F63–C61": 1.36, "Ga49–F63": 2.68, "Ga51–C61": 5.3}, "stiff_vibrations_per_cm": [1354, 1361, 3114], "bonded_neighbours_Å": {"Ga49": "As59 2.42, As43 2.42, As55 2.42", "Ga51": "As55 2.42, As45 2.42, As57 2.42", "C61": "H62 1.09, F65 1.33, F64 1.33, F63 1.36", "F63": "C61 1.36"}, "bader_charges_e": {"Ga49": 0.7, "Ga51": 0.65, "C61": 1.84, "F63": -0.7, "sum over the atoms from the gas": -0.04}, "gap_eV": {"r²SCAN+rVV10": 1.69, "HSE06-D3(BJ)": 2.03}, "dipole_e_Å": -0.02}, {"state": "the saddle", "is": "a saddle", "energy_eV": 0.91, "lengths_Å": {"F63–C61": 1.93, "Ga49–F63": 1.93, "Ga51–C61": 4.42}, "imaginary_wavenumber_per_cm": 533, "stiff_vibrations_per_cm": [1410, 3252], "bonded_neighbours_Å": {"Ga49": "F63 1.93, As59 2.43, As55 2.45, As43 2.51", "Ga51": "As55 2.40, As57 2.42, As45 2.43", "C61": "H62 1.07, F65 1.28, F64 1.29", "F63": "Ga49 1.93"}, "bader_charges_e": {"Ga49": 0.93, "Ga51": 0.64, "C61": 1.52, "F63": -0.69, "sum over the atoms from the gas": -0.24}, "gap_eV": {"r²SCAN+rVV10": 1.67, "HSE06-D3(BJ)": 2.03}, "dipole_e_Å": 0.03}, {"state": "the path's end", "is": "a minimum", "energy_eV": -0.68, "lengths_Å": {"F63–C61": 2.98, "Ga49–F63": 1.82, "Ga51–C61": 4.44}, "stiff_vibrations_per_cm": [1301, 1354, 3065], "bonded_neighbours_Å": {"Ga49": "F63 1.82, As59 2.46, As55 2.47, As43 2.48", "Ga51": "As55 2.39, As57 2.42, As45 2.44", "C61": "H62 1.09, F65 1.35, F64 1.37, As56 2.01", "F63": "Ga49 1.82"}, "bader_charges_e": {"Ga49": 1.03, "Ga51": 0.67, "C61": 0.9, "F63": -0.76, "sum over the atoms from the gas": -0.97}, "gap_eV": {"r²SCAN+rVV10": 1.66, "HSE06-D3(BJ)": 2.03}, "dipole_e_Å": -0.25, "other_bonds_since_the_reactants": "As56–C61 formed"}]}, "structures": {"about": "Positions in Å of the reacting groups and the atoms that hold them, with the vacuum along +z. The minima and saddles are r²SCAN+rVV10's. The slab is periodic in its plane, so two bonded atoms may be printed a cell apart.", "the path's start": "As43 3.99 -1.42 12.24; As45 7.98 -1.43 12.24; Ga49 3.98 0.40 13.84; Ga51 7.98 0.41 13.81; As55 5.98 1.60 14.48; As56 5.99 -4.08 14.45; As57 9.98 1.60 14.48; As59 1.98 1.61 14.47; C61 4.34 -1.78 16.98; H62 4.42 -2.80 16.62; F63 3.63 -1.03 16.08; F64 5.54 -1.21 17.12; F65 3.69 -1.71 18.14", "the saddle": "As43 3.99 -1.36 12.33; As45 7.97 -1.43 12.27; Ga49 3.94 0.38 14.14; Ga51 7.95 0.45 13.81; As55 5.99 1.67 14.47; As56 6.00 -4.28 14.36; As57 9.97 1.61 14.46; As59 1.93 1.70 14.47; C61 4.99 -2.21 15.75; H62 4.48 -2.32 14.81; F63 3.89 -0.63 15.79; F64 6.10 -1.57 15.89; F65 4.55 -2.75 16.82", "the path's end": "As43 3.97 -1.35 12.27; As45 7.99 -1.41 12.26; Ga49 3.97 0.20 14.20; Ga51 7.94 0.43 13.87; As55 5.97 1.61 14.52; As56 5.99 -4.33 14.10; As57 9.97 1.60 14.49; As59 1.99 1.62 14.49; C61 6.04 -3.13 15.71; H62 5.11 -2.56 15.83; F63 3.95 -1.02 15.54; F64 7.08 -2.26 15.57; F65 6.28 -3.88 16.81"}, "run_times": ["search for the step's paths with the learned potential PET-MAD and D3(BJ) (65 atoms): 955 s on 16 vCPUs (AMD EPYC).", "starts for a second search with the learned potential PET-MAD and D3(BJ) (65 atoms): 199 s on 8 vCPUs (AMD EPYC).", "searches for saddles and their ends with a learned potential, and not DFT (65 atoms): 108 s on one shared H100.", "single points on a second search's paths with the learned potential PET-MAD and D3(BJ) (65 atoms): 40 s on 4 vCPUs (AMD EPYC).", "r²SCAN+rVV10 relaxation in VASP, with the learned potential PET-MAD choosing the steps, 8 runs (60 to 65 atoms): 588 to 7,495 s each on 32 vCPUs (AMD EPYC, Intel Xeon).", "r²SCAN+rVV10 single point in VASP, after a rough start in RPBE, 10 runs (60 to 65 atoms): 347 to 1,756 s each on 32 vCPUs (AMD EPYC, Intel Xeon).", "r²SCAN+rVV10 relaxation of a molecule in VASP, with the learned potential PET-MAD choosing the steps (5 atoms): 305 s on 8 vCPUs (AMD EPYC).", "r²SCAN+rVV10 single point of a molecule in VASP, after a rough start in RPBE (5 atoms): 122 s on 8 vCPUs (AMD EPYC).", "r²SCAN+rVV10 search for saddles and their ends in VASP, with the learned potential PET-MAD choosing the steps (65 atoms): 14,338 s on 32 vCPUs (AMD EPYC).", "rev-vdW-DF2 single point in VASP, after a rough start in RPBE, 5 runs (60 to 65 atoms): 637 to 966 s each on 32 vCPUs (AMD EPYC, Intel Xeon).", "RPBE single point in VASP, after a rough start in RPBE, 5 runs (60 to 65 atoms): 212 to 734 s each on 32 vCPUs (AMD EPYC, Intel Xeon).", "HSE06-D3(BJ) single point in VASP, after a rough start in RPBE, 5 runs (60 to 65 atoms): 1,662 to 3,028 s each on 32 vCPUs (AMD EPYC, Intel Xeon).", "rev-vdW-DF2 single point of a molecule in VASP, after a rough start in RPBE (5 atoms): 44 s on 8 vCPUs (Intel Xeon).", "RPBE single point of a molecule in VASP, after a rough start in RPBE (5 atoms): 19 s on 8 vCPUs (Intel Xeon).", "HSE06-D3(BJ) single point of a molecule in VASP, after a rough start in RPBE (5 atoms): 35 s on 8 vCPUs (Intel Xeon).", "r²SCAN+rVV10 force constants by finite differences in VASP, 4 runs (60 to 65 atoms): 11,616 to 13,170 s each on 32 vCPUs (AMD EPYC, Intel Xeon).", "r²SCAN+rVV10 force constants by finite differences in VASP (5 atoms): 660 s on 8 vCPUs (AMD EPYC)."]}